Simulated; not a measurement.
{"formula": "NaAg3O2", "space_group": "Ibam", "property": "band gap", "method": {"name": "HSE06, without phonons or spin–orbit coupling, but for the values that name the coupling", "program": "dft", "known_error": "In our tests on 80 compounds of Cu or Ag, HSE06 missed the measured gap by 0.35 eV on average, and was usually too narrow."}, "structure": {"cell": {"a": 6.115, "b": 10.451, "c": 5.953}, "sites": [["Na", "4a", 0, 0, 0.25], ["Ag", "4d", 0.5, 0, 0], ["Ag", "8e", 0.25, 0.25, 0.25], ["O", "8j", 0.2107, 0.1103, 0]], "relaxed_in": "r²SCAN", "starting_structure": "a measured one from the Crystallography Open Database"}, "values": {"band_gap_eV": 1.78, "gap_type": "direct", "valence_top_at": "Γ", "conduction_bottom_at": "Γ", "least_direct_gap_eV": 1.78, "band_gap_with_spin_orbit_eV": 1.75}, "ground_state": {"method": "r²SCAN", "program": "dft", "energy_above_hull_meV_per_atom": 0, "band_gap_eV": 0.94, "magnetic_order": "none"}, "notes_on_the_results": {"notes": ["The gap with spin–orbit coupling is HSE06's, less the 0.03 eV that the coupling takes from the gap in r²SCAN on this structure."]}, "run_times": {"this_property": ["HSE06 single point with band energies (12 atoms, 75 k-points, bands at 2 k-points): 22 s on 16 vCPUs (AMD EPYC).", "r²SCAN+SOC single point with band energies (12 atoms, 75 k-points, with a search for the band edges over many further k-points): 12 s on 16 vCPUs (AMD EPYC).", "Together these used 9.1 vCPU-minutes.", "Of these, the runs added for a study of the band edges with spin–orbit coupling (methods run: r²SCAN+SOC) used 3.2 vCPU-minutes.", "A calculation may also rest on runs that weren't added for it."]}}